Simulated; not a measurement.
{"formula": "NaSr3Gd(PO4)3F", "space_group": "P-3", "property": "Bader charges", "method": {"name": "r²SCAN, with Bader's analysis of the density", "program": "our DFT code", "known_error": "In our tests on over 100 crystals, our DFT code's and VASP's mean charges of an element differed by 0.01 e in the median, and by about 0.3 e at most, in perchlorates, where our DFT code's match a calculation with all the electrons."}, "notes": ["A Bader charge is not an oxidation state: in a salt it's usually smaller, and in an alloy it also counts how the atoms share the space.", "Our own script averages the atoms' charges, and gives any maximum of the density on a bond between two like atoms of a non-metal or metalloid to those atoms.", "The remaining notes are on the crystal's structure and ground state.", "The gap in r²SCAN is typically 20 to 30% too narrow, by our tests.", "r²SCAN can choose the wrong magnetic order, or give one to a crystal that really has none."], "caution": "The crystal's structure or ground state is in some doubt; see the notes after the results.", "structure": {"cell": {"a": 9.553, "c": 7.138}, "sites": [["Na", "2d", "1/3", "2/3", 0.0237], ["Sr", "6g", 0.022, 0.2593, 0.2397], ["Gd", "2d", "1/3", "2/3", 0.5239], ["P", "6g", 0.0308, 0.4058, 0.7413], ["O", "6g", 0.0463, 0.3032, 0.8962], ["O", "6g", 0.1058, 0.3799, 0.5608], ["O", "6g", 0.1309, 0.5889, 0.7797], ["O", "6g", 0.1494, 0.6481, 0.2828], ["F", "2c", 0, 0, 0.2893]], "relaxed_in": "r²SCAN", "starting_structure": "a calculated one from the Materials Project"}, "values": {"mean_charges_e": {"Na": 0.9, "Sr": 1.69, "Gd": 2.27, "P": 3.86, "O": -1.58, "F": -0.86}, "mean_basin_volumes_Å3": {"Na": 8.8, "Sr": 16.7, "Gd": 13.8, "P": 2.8, "O": 15.3, "F": 17.2}}, "ground_state": {"method": "r²SCAN", "program": "our DFT code", "energy_above_hull_meV_per_atom": 0, "magnetic_order": "ferromagnetic", "kind_of_order_is_decided_in_this_method": false}, "notes_on_the_results": {"notes": ["The remaining notes are on the crystal's structure and ground state.", "The magnetic order is undecided, since the lowest states are too close to rank with confidence."]}, "run_times": {"this_property": ["Our DFT code, r²SCAN single point with Bader charges (42 atoms, 72 k-points, spin-polarised): 82 s on 16 vCPUs (AMD EPYC)."]}}